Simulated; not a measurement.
{"formula": "Sr4Pd2Bi5", "space_group": "P2/m", "property": "relaxed structure and formation energy", "method": {"name": "r²SCAN+rVV10", "program": "dft"}, "notes": ["A learned potential took the relaxation's first steps, and DFT finished it. No distortion of lower symmetry was looked for, except any that an order of spins or orbitals brings, so the crystal may be unstable against one.", "The values with spin–orbit coupling rest on a further run, with no atom moved. All the others leave it out.", "The hull is built from a list of measured and predicted phases of these elements, in the same method. Most of those were relaxed by a learned potential and then loosely by DFT, which in a few left the potential's cell as it was.", "In our tests the cohesive energies of 22 transition metals missed by 0.4 eV per atom on average, and a compound carries its elements' errors in proportion.", "Without spin–orbit coupling, which lowers free atoms of Tl, Pb, Bi and Po, the cohesive energy is too high.", "The states at the Fermi level are averaged over about 0.1 eV.", "A label such as Sr1 counts that element's sites, in the structure's order.", "The formation energy is relative to fcc Sr (ferromagnetic in r²SCAN+rVV10, unlike the real metal; the moments lower that metal by about 8 meV per Sr atom), fcc Pd (ferromagnetic in r²SCAN+rVV10, unlike the real metal; the moments lower that metal by about 10 meV per Pd atom) and rhombohedral Bi.", "Our list of phases has no other structure of this formula, so none was compared."], "values": {"formation_energy_eV_per_atom": -0.766, "energy_above_hull_meV_per_atom": 82, "cohesive_energy_eV_per_atom": 3.44, "band_gap_eV": 0.0, "states_at_fermi_level_per_eV_per_atom": 0.39, "unenhanced_sommerfeld_coefficient_mJ_per_K2_per_mol_of_atoms": 0.91, "density_g_per_cm3": 7.75, "volume_Å3_per_atom": 31.31, "magnetic_order": "none", "formation_energy_with_spin_orbit_eV_per_atom": -0.763, "band_gap_with_spin_orbit_eV": 0.0, "states_at_fermi_level_with_spin_orbit_per_eV_per_atom": 0.38, "dimensions_of_bonding": 3, "is_polar": false, "nearest_neighbours_Å": {"Pd–Bi": 2.71, "Bi–Bi": 3.15, "Sr–Pd": 3.38}, "neighbours": {"Sr1": "4 Pd (2 at 3.42 and 2 at 3.43 Å) and 6 Bi (2 at 3.55, 2 at 3.58 and 2 at 3.60 Å)", "Sr2": "2 Pd at 3.38 Å and 8 Bi at 3.44 to 3.55 Å", "Pd": "2 Bi at 2.71 and 2.73 Å, 1 Pd at 2.71 Å and 6 Sr (2 at 3.38, 2 at 3.42 and 2 at 3.43 Å)", "Bi1": "4 Bi (2 at 3.26 and 2 at 3.27 Å) and 4 Sr at 3.44 Å", "Bi2": "1 Pd at 2.71 Å, 2 Bi at 3.20 and 3.27 Å and 6 Sr (2 at 3.47, 2 at 3.58 and 2 at 3.60 Å)", "Bi3": "1 Pd at 2.73 Å, 2 Bi at 3.15 and 3.26 Å and 6 Sr (2 at 3.54 and 4 at 3.55 Å)"}, "lowest_mixture_of_other_formulas": [{"formula": "Sr2Pd3Bi4", "space_group": "I4/mmm", "share_of_atoms": 0.506, "formation_energy_eV_per_atom": -0.66, "structure_is_by_analogy": true}, {"formula": "Sr11Bi10", "space_group": "I4/mmm", "share_of_atoms": 0.455, "formation_energy_eV_per_atom": -1.06, "structure_is_from": "the Materials Project"}, {"formula": "SrPdBi", "space_group": "Pnma", "share_of_atoms": 0.039, "formation_energy_eV_per_atom": -0.833, "structure_is_by_analogy": true}], "energy_above_that_mixture_meV_per_atom": 82}, "structure": {"cell": {"a": 7.839, "b": 4.672, "c": 9.407, "beta": 91.42}, "sites": [["Sr", "2m", 0.2597, 0, 0.5949], ["Sr", "2m", 0.2817, 0, 0.1349], ["Pd", "2n", 0.4221, 0.5, 0.3696], ["Bi", "1b", 0, 0.5, 0], ["Bi", "2n", 0.0767, 0.5, 0.3438], ["Bi", "2n", 0.3788, 0.5, 0.8641]], "relaxed_in": "r²SCAN+rVV10", "before_relaxation": {"source": "a calculated one from the Alexandria database", "space_group": "P2/m", "cell": {"a": 7.978, "b": 4.735, "c": 9.475, "beta": 91.06}, "sites": [["Sr", "2m", 0.2635, 0, 0.5939], ["Sr", "2m", 0.2835, 0, 0.1354], ["Pd", "2n", 0.4185, 0.5, 0.371], ["Bi", "1b", 0, 0.5, 0], ["Bi", "2n", 0.0759, 0.5, 0.3429], ["Bi", "2n", 0.3809, 0.5, 0.8645]]}}, "notes_on_the_results": {"notes": ["No moments survive from a start with parallel spins."], "on_the_method": {"known_error": "On compounds with a large volume per atom in our tests, it missed measured formation enthalpies by 0.06 eV per atom and volumes by 1.7% on average. Its competing phases and elements may have used any of our builds. Put on one zero, their energies agreed within 0.13 meV per atom in nine of ten, but about one magnetic run in fifty ended in another state."}}, "run_times": {"relaxation_and_ground_state": ["The learned potential PET-MAD, first guess at the structure, which DFT may not use (11 atoms): 12 s on 4 vCPUs (AMD EPYC).", "r²SCAN+rVV10 single point, 2 runs (11 atoms): 17 s (96 k-points, light settings) and 24 s (32 k-points, spin-polarised) on 4 vCPUs (AMD EPYC).", "r²SCAN+rVV10 single point, 2 runs (11 atoms): 9 s (96 k-points, spin-polarised, light settings) and 15 s (256 k-points) on 16 vCPUs (AMD EPYC).", "r²SCAN+rVV10 relaxation (11 atoms, 108 k-points, 5 steps): 25 s on 16 vCPUs (AMD EPYC).", "r²SCAN+rVV10 single point with band energies (11 atoms, 140 k-points, bands at 195 k-points): 15 s on 16 vCPUs (AMD EPYC).", "r²SCAN+rVV10 single point with density of states (11 atoms, 72 k-points, 576-point k-mesh for the density of states): 22 s on 16 vCPUs (AMD EPYC).", "r²SCAN+rVV10+SOC single point with density of states (11 atoms, 72 k-points, 576-point k-mesh for the density of states): 55 s on 16 vCPUs (AMD EPYC).", "Together these used 41 vCPU-minutes."]}}